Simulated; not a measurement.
{"formula": "Bi3Al5O12", "space_group": "Ia-3d", "property": "point defect", "of": {"defect": "Si on Al's site", "site": ["Al", "24d", 0.375, 0, 0.25]}, "method": {"name": "DD-RSH-CAM supercell at one k-point, with the atoms held where r²SCAN left them after a search in PBEsol, and corrected for its size", "program": "VASP 6.6.1, with our DFT code for the band gap and the permittivities, and pydefect 0.10.1 for the correction", "known_error": "Seventeen donors' levels were 0.19 eV from measured ones on average, but the six deeper than 0.1 eV were 0.4 off and the worst 1.7."}, "notes": ["VASP then ran DD-RSH-CAM on four of the defect's structures and on the perfect cell, with the atoms held. Those are the states that were stable in r²SCAN or might become so, and the hybrid hasn't tested any other charge. The valence-band top is the perfect cell's highest level, moved by r²SCAN's step from its k-point to the true top, and the gap of 5.2 eV is DD-RSH-CAM's by our DFT code. These values leave out spin–orbit coupling, which narrows the ground state's gap by 0.53 eV. DD-RSH-CAM's share of exact exchange falls from 100% at short range to 22% at long range, which is the inverse of the crystal's electronic permittivity, and is half way between at 0.4 Å.", "Only the nearest neighbours are listed, so longer bonds may be left out.", "In our tests on nine oxides of Zn, Cd or main-group metals, DD-RSH-CAM's gap was always wider than the measured one, by 0.7 eV on average. So this gap may be too wide, and levels may lie nearer one edge or both than is given.", "The remaining notes are on the crystal's structure and ground state.", "With spin–orbit coupling a gap in r²SCAN is usually too narrow, so it needn't be nearer the real one than the gap without."], "caution": "Some of these results are doubtful; see the notes after them.", "values": {"host_band_gap_eV": 5.19, "stable_charges": [1, -1], "transition_levels": [{"charges": "+1/-1", "above_valence_band_eV": 4.11, "below_conduction_band_eV": 1.08}]}, "structure": {"cell": {"a": 12.269}, "sites": [["Bi", "24c", 0.125, 0, 0.25], ["Al", "16a", 0, 0, 0], ["Al", "24d", 0.375, 0, 0.25], ["O", "96h", 0.0343, 0.0464, 0.6468]], "relaxed_in": "r²SCAN", "starting_structure": "a calculated one from the Alexandria database"}, "ground_state": {"method": "r²SCAN", "program": "our DFT code", "energy_above_hull_meV_per_atom": 59, "magnetic_order": "none"}, "notes_on_the_results": {"notes": ["Charges from +1 to −1 were calculated, in a supercell of 80 atoms whose images lie 10.6 Å apart. There, at one mean-value k-point, away from Γ, VASP relaxed eleven defect structures with PBEsol, and then, with r²SCAN, the best at each charge that the defect held. A relaxation stops, often at its first step in the second functional, once it is predicted to gain under 4 meV more in the first or 8 meV in the second, and that gain is counted. One that runs out of steps may have up to 50 meV left. The size correction (after Kumagai and Oba) uses a static permittivity of 35. Of two sites it is on the one that is lowest at a charge of +1, by 0.77 eV in PBEsol. Its other charges were started only there, and on another site its levels may differ.", "As the Fermi level rises through the gap, the defect's charge goes from +1 to −1. (+1/−1) lies 4.11 eV above the valence-band top and 1.08 eV below the conduction-band bottom. It takes more than one electron at once (negative U), and there the charge 0 lies 0.27 eV higher.", "Counting from the valence-band top, the study from r²SCAN's energies, in HSE06's gap of 4.4 eV, has (+1/0) at 3.55 eV; (0/−1) unsettled at 3.77 eV. That puts (+1/0) 0.81 eV below HSE06's conduction-band bottom. That study's energy at a charge of 0 isn't plain r²SCAN's, whose self-interaction tends to spread a carrier. The trapped electron's energy is taken from its orbital, as calculated in the same structure without that carrier. Not all of that study's levels are settled.", "At a charge of +1, it has 4 O at 1.66 Å, where Al had 4 O at 1.78 Å. At a charge of −1, it has 4 O at 1.64 Å, where Al had 4 O at 1.78 Å.", "With self-interaction taken out, the study in r²SCAN traps an electron 0.81 eV from the conduction-band bottom, at a charge of 0. Methods can differ by half an eV or more on such a carrier, even on one structure.", "The remaining notes are on the crystal's structure and ground state.", "The ground state's band edges weren't searched for again with spin–orbit coupling, so its gap with that may be too wide.", "Without spin–orbit coupling, a wide gap in r²SCAN of an oxide of Bi is typically within about 10% of the measured edge of absorption."]}, "run_times": {"this_property": ["Our DFT code, r²SCAN DFPT permittivity and Born charges with their ground state (80 atoms, 3×3×3 k-mesh, further k-points of its own for the field's response): 60 s on 16 vCPUs (AMD EPYC).", "Our DFT code, RPA@r²SCAN dielectric matrix at one q-point with its ground state (80 atoms, 1 k-point, 3,852 empty bands, 100 eV screening cutoff): 4.5 min on 16 vCPUs (AMD EPYC).", "Our DFT code, DD-RSH-CAM single point (80 atoms, 2×2×2 k-mesh): 2.7 min on 32 vCPUs (Intel Xeon).", "Our DFT code, r²SCAN single point (80 atoms, 3×3×3 k-mesh): 10 s on 16 vCPUs (AMD EPYC).", "Our DFT code, HSE06 single point (80 atoms, 2×2×2 k-mesh): 2.2 min on 32 vCPUs (AMD EPYC).", "Our DFT code, r²SCAN single point with band energies (80 atoms, 3×3×3 k-mesh, bands at 4 k-points): 12 s on 16 vCPUs (AMD EPYC).", "Our DFT code, r²SCAN DFPT Γ-point phonons, permittivity and Born charges with their ground state (80 atoms, 3×3×3 k-mesh, further k-points of its own for the field's response): 4.6 min on 16 vCPUs (AMD EPYC).", "pydefect, finite-size charge corrections, 16 runs: 2 to 5 s each on 4 vCPUs, summing to 39 s.", "Its runs, timed or not, include those on the perfect crystal, and the semilocal search for the defect's structures."]}}